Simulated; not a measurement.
{"formula": "C12H9ClMnN8", "space_group": "P-1", "property": "orbital make-up of the electronic states", "method": {"name": "r²SCAN+rVV10, with Löwdin's projections of the states", "program": "our DFT code", "known_error": "In our tests on 61 crystals, our DFT code and VASP agreed within 0.05 eV on a centre and 1 point on a share nine times in ten, but another choice of orbitals often changes a share by 10 to 60% of itself, and typically moves a centre by 0.1 eV, or by 0.3 for an early metal's d and 0.7 for a metal's p."}, "notes": ["Our DFT code projects the states on free atoms' orbitals, made orthogonal by Löwdin's method, and our own script averages over energy, so counts and shares are approximate.", "A shell's centre is the mean energy of the middle 80% of its filled states, over all its element's atoms, and its marks are the means around their 10% and 90% points. Its count includes its share of the bonds, so a formally empty shell has one too.", "Energies are from the valence-band top, and states are counted down to −12 eV. A shell may have gaps between its marks, so its centre is a mean and needn't be a level. Weight in a distant band can pull a mark far out, and the centre too.", "The shares of the highest filled and the lowest empty state are means over any states that are degenerate with them. Those within 0.3 eV can differ, since a flatter band nearby can outweigh that state.", "The rest of the states lies in shells that aren't named, such as most elements' outer s, or in no orbital, as between the atoms. Most metals' empty p shells aren't projected on, so their neighbours' counts and shares take in part of that weight.", "The remaining notes are on the crystal's structure and ground state.", "r²SCAN makes azides too stable beside N₂. So an azide can seem stable though the real one would release energy by giving off N₂.", "Without a U, the gap in r²SCAN+rVV10 of a compound with moments on an open d shell can be several times too narrow.", "r²SCAN+rVV10 can choose the wrong magnetic order, or give one to a crystal that really has none."], "caution": "Some of these results are doubtful; see the notes after them.", "structure": {"cell": {"a": 7.184, "b": 9.774, "c": 10.199, "alpha": 99.81, "beta": 91.33, "gamma": 104.46}, "sites": [["Mn", "2i", 0.2168, 0.1212, 0.4799], ["C", "2i", 0.0499, 0.3381, 0.1417], ["C", "2i", 0.0351, 0.2408, 0.2296], ["C", "2i", 0.078, 0.8999, 0.8087], ["C", "2i", 0.0495, 0.7062, 0.9827], ["C", "2i", 0.1729, 0.4086, 0.418], ["C", "2i", 0.1813, 0.939, 0.9315], ["C", "2i", 0.1677, 0.8448, 0.0206], ["C", "2i", 0.2711, 0.4499, 0.5501], ["C", "2i", 0.3072, 0.5911, 0.6179], ["C", "2i", 0.405, 0.3795, 0.7262], ["C", "2i", 0.3927, 0.6254, 0.7467], ["C", "2i", 0.4413, 0.5176, 0.8016], ["N", "2i", 0.0475, 0.8962, 0.4136], ["N", "2i", 0.1043, 0.7983, 0.3574], ["N", "2i", 0.1296, 0.2767, 0.3579], ["N", "2i", 0.1582, 0.7031, 0.3032], ["N", "2i", 0.3214, 0.3457, 0.603], ["N", "2i", 0.3815, 0.063, 0.629], ["N", "2i", 0.4133, 0.0807, 0.3317], ["N", "2i", 0.4836, 0.9909, 0.6468], ["H", "2i", 0.1403, 0.4467, 0.1695], ["H", "2i", 0.0883, 0.976, 0.7418], ["H", "2i", 0.0352, 0.6333, 0.0531], ["H", "2i", 0.1358, 0.4938, 0.3747], ["H", "2i", 0.2461, 0.8798, 0.1174], ["H", "2i", 0.269, 0.6718, 0.5694], ["H", "2i", 0.4438, 0.2926, 0.7642], ["H", "2i", 0.49, 0.4599, 0.0986], ["H", "2i", 0.4229, 0.7346, 0.8012], ["Cl", "2i", 0.3304, 0.1117, 0.975]], "relaxed_in": "r²SCAN+rVV10", "starting_structure": "a measured one from the Crystallography Open Database"}, "values": {"filled_shells": {"Mn 3d": {"electrons_per_atom": 5.2, "centre_eV": -2.14, "lower_mark_eV": -5.1, "upper_mark_eV": -0.3}, "C 2p": {"electrons_per_atom": 2.6, "centre_eV": -6.17, "lower_mark_eV": -10.0, "upper_mark_eV": -2.6}, "N 2p": {"electrons_per_atom": 3.3, "centre_eV": -5.57, "lower_mark_eV": -8.7, "upper_mark_eV": -1.5}, "H 1s": {"electrons_per_atom": 0.6, "centre_eV": -7.14, "lower_mark_eV": -10.3, "upper_mark_eV": -4.6}, "Cl 3p": {"electrons_per_atom": 5.1, "centre_eV": -4.37, "lower_mark_eV": -7.6, "upper_mark_eV": -2.5}}, "shares_within_0.3_eV_of_the_valence_band_top_percent": {"N 2p": 47, "Mn 3d": 46, "C 2p": 2, "H 1s": 1, "the rest": 5}, "shares_within_0.3_eV_of_the_conduction_band_bottom_percent": {"C 2p": 65, "N 2p": 30, "Mn 3d": 2, "the rest": 3}, "shares_of_the_highest_filled_state_percent": {"N 2p": 54, "Mn 3d": 41, "C 2p": 1, "the rest": 4}, "shares_of_the_lowest_empty_state_percent": {"C 2p": 64, "N 2p": 30, "Mn 3d": 2, "the rest": 3}}, "ground_state": {"method": "r²SCAN+rVV10", "program": "our DFT code", "energy_above_hull_meV_per_atom": 336, "magnetic_order": "antiferromagnetic"}, "notes_on_the_results": {"notes": ["What a shell has below the lowest energy that is counted, as in the 2s bands of N, O and F, is left out, so its count can be short. That limit may run through a band here, so the marks and centres of H 1s may depend on it.", "The remaining notes are on the crystal's structure and ground state.", "Its volume ends 8% smaller than in the measured structure from which it began. The calculation leaves out thermal and zero-point expansion."]}, "run_times": {"this_property": ["Our DFT code, r²SCAN+rVV10 single point with density of states (124 atoms, 36 k-points, 180-point k-mesh for the density of states, spin-polarised): 18 min on 16 vCPUs (AMD EPYC)."]}}